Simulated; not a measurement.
{"formula": "Li2Ti6O13", "space_group": "C2/m", "property": "point defect", "of": {"defect": "N on O's site", "site": ["O", "4i", 0.2958, 0, 0.5725]}, "method": {"name": "r²SCAN supercell at one k-point, searched from several starting structures in PBEsol, relaxed in VASP, given its energies by single points in our DFT code, corrected for its size, and set against HSE06's band edges", "program": "VASP 6.6.1 for the supercells' structures, with our DFT code for their energies, our DFT code for the band edges and the permittivity, and pydefect 0.10.1 for the correction", "known_error": "Twenty-four acceptors' levels were 0.26 eV from measured ones on average, and mostly too deep; formation energies were 0.5 eV off for Schottky and Frenkel pairs, nearly all in halides, and a like calculation of neutral oxygen vacancies was 0.8 eV off. All those tests but the oxygen vacancies' had VASP's energies for the supercells, and not our DFT code's. The cells weren't relaxed again in our DFT code, which would usually change the energies only slightly. A capture's relaxation and emission peak are more sensitive to that."}, "notes": ["No charge more positive than +3 was calculated, though it may reach one, so a level may be missing, and the formation energy too high. Only the nearest neighbours are listed, so longer bonds may be left out. In such a compound of Ti, HSE06's gap may be too wide as well as too narrow, and the levels' depths err with it. The edges' error also passes into the formation energies of charged states, and of those with a shallow or localised carrier.", "The remaining notes are on the crystal's structure and ground state.", "In a wide-gap oxide of Ti, V, Nb, Ta, Mo or W, the gap in r²SCAN is typically 0 to 15% below the measured edge of absorption, by our tests."], "structure": {"cell": {"a": 15.377, "b": 3.743, "c": 9.163, "beta": 99.5}, "sites": [["Li", "4i", 0.049, 0, 0.7527], ["Ti", "4i", 0.115, 0, 0.0939], ["Ti", "4i", 0.167, 0, 0.4354], ["Ti", "4i", 0.2295, 0, 0.7711], ["O", "2a", 0, 0, 0], ["O", "4i", 0.0736, 0, 0.2879], ["O", "4i", 0.1292, 0, 0.6129], ["O", "4i", 0.1584, 0, 0.9049], ["O", "4i", 0.2389, 0, 0.2432], ["O", "4i", 0.2958, 0, 0.5725], ["O", "4i", 0.3531, 0, 0.8878]], "relaxed_in": "r²SCAN", "starting_structure": "a measured one from the Crystallography Open Database"}, "values": {"host_band_gap_eV": 4.63, "stable_charges": null, "transition_levels": [{"charges": "+3/-1", "above_valence_band_eV": null, "below_conduction_band_eV": null}], "formation_energy_with_fermi_level_at_valence_band_top_eV": {"+3": null, "+2": null, "+1": null, "0": 2.82, "-1": 4.48}, "formation_energy_with_fermi_level_in_mid_gap_eV": 2.17, "growth_for_these_energies": {"favours_the_defect": "most", "chemical_potentials_from_elements_at_0_K_eV": {"N": -1.03, "O": -3.56}, "in_equilibrium_with": ["the phases into which the crystal would decompose, in its place", "N₂ gas at 1000 K and 1 bar", "solid TiO₂ from the Materials Project", "solid TiN from the Materials Project"]}, "capture_of_a_carrier": {"charge_before": 0, "captures": "electron", "zero_phonon_line_eV": 2.97, "relaxation_energy_eV": 1.19, "mean_phonon_energy_meV": 64, "huang_rhys_factor": null, "classical_barrier_to_nonradiative_capture_eV": null, "emission_peak_if_radiative_eV": 1.78, "emission_width_at_300_K_eV": 0.71}}, "ground_state": {"method": "r²SCAN", "program": "our DFT code", "energy_above_hull_meV_per_atom": 27, "magnetic_order": "none"}, "notes_on_the_results": {"notes": ["Charges from +3 to −1 were calculated, in a supercell of 63 atoms whose images lie 9.5 Å apart. There, at one mean-value k-point, away from Γ, VASP relaxed 21 defect structures with PBEsol, and then, with r²SCAN, the best at each charge that the defect held. A relaxation stops, often at its first step in the second functional, once it is predicted to gain under 4 meV more in the first or 8 meV in the second, and that gain is counted. One that runs out of steps may have up to 50 meV left. The size correction (after Kumagai and Oba) uses a static permittivity of 15 to 43 by axis. Of three sites it is on the one that is lowest at a charge of −1, by 0.18 and 0.35 eV in PBEsol. Its other charges were started only there, and on another site its levels may differ. Of the seven sites that O has, only three were calculated.", "Aligned by the mean electrostatic potential, HSE06's valence-band top lies 0.66 eV below r²SCAN's, and its conduction-band bottom 0.57 eV above r²SCAN's, whose gap is 3.41 eV with the supercell's settings. Unless it is said below, a deep level stays put while those edges move, so its depth changes by that edge's shift.", "The formation energies and levels are from single points in our DFT code with r²SCAN, at the same k-point, on the structures that VASP relaxed: the perfect cell's and the defect's at charges of +3, +2, +1, 0 and −1. The elements' energies are our DFT code's too, as the chemical potentials are. The structures, the spins, the orbitals that decide which states count and the relaxation that follows a capture are VASP's. So are r²SCAN's own gap and band edges above, and the energy by which the perfect crystal traps a carrier, which therefore compares only roughly with the energies here.", "At a charge of −1, it has 4 Ti at 1.92 to 2.13 Å, where O had 4 Ti at 1.96 to 2.23 Å. At a charge of +3, it has 2 O at 1.38 to 1.46 Å, where O had 4 Ti at 1.96 to 2.23 Å (of which 4 Ti are now 2.21 to 3.58 Å away), and lies 1.3 Å off the site, and one O atom has moved 1.0 Å towards the defect's site.", "At a charge of +1 it or the atoms near it can rearrange, but the best such structure that was found didn't come out stable: it has 1 O at 1.45 Å and 3 Ti at 2.05 to 2.23 Å, where O had 4 Ti at 1.96 to 2.23 Å (of which 1 Ti is now 3.14 Å away), and lies 0.9 Å off the site, and one O atom has moved 0.8 Å towards the defect's site.", "These energies put the crystal 27 meV per atom above its competing phases of other formulas, which is within the functional's error, so it is taken as level with them, which narrows the chemical potentials' range or fixes them.", "At a charge of 0 the defect can capture an electron from the conduction-band bottom, which frees 2.97 eV. The atoms then move, by 1.9 amu^½ Å in mass-weighted distance, and give 1.19 eV to phonons, so the emission peaks at 1.78 eV. Of that relaxation, 0.37 eV is the correction for the cell's size, mostly for the ions' polarisation beyond it. The motion and its forces are only those within the cell. By the forces that set off that motion, the phonons' mean energy is 64 meV. That makes the band 0.65 eV wide at half its height in the cold, and 0.71 eV at 300 K. The classical barrier to capture and the Huang–Rhys factor are too sensitive to the small forces that were left on the initial structure to be given. Any error in HSE06's gap passes into these energies. This capture is at the level (0/−1), 1.66 eV above the valence-band top and 2.97 eV below the conduction-band bottom. That isn't among the levels above, since the state at a charge of 0 didn't come out stable. In that state, with one unpaired electron and 59% of the atoms' spin on one N, it has 4 Ti at 1.99 to 2.36 Å, where O had 4 Ti at 1.96 to 2.23 Å. Stiff modes rule the phonons' mean energy, so a Huang–Rhys factor made from it would be a lower bound. The electron is taken from its band's edge, though by this method it first traps itself in this crystal, by 0.43 eV, which would lower the zero-phonon line by as much. In our tests in GaN, this method's emission peaks were 0.15 to 0.9 eV too low.", "N₂ and O₂ are taken as no richer than at 1000 K and 1 bar, and all else is at 0 K. With the Fermi level near enough to the valence-band top, or less than 0.15 eV below the conduction-band bottom, its energy is below zero, so it would form until it had pushed the Fermi level back.", "With two or more holes, this defect may have a lower structure than the search found, since the atoms around it can then bond or move in more ways than were tried. So the values that this is likeliest to change aren't given, and the others are for the structures that were found."]}, "run_times": {"this_property": ["Our DFT code, r²SCAN single point (21 atoms, 36 k-points): 12 s on 4 vCPUs (Intel Xeon).", "Our DFT code, HSE06 single point with band energies (21 atoms, 25 k-points, bands at 5 k-points): 92 s on 16 vCPUs (Intel Xeon).", "Our DFT code, r²SCAN single point with band energies (21 atoms, 80 k-points, bands at 4 k-points): 22 s on 4 vCPUs (Intel Xeon).", "Our DFT code, r²SCAN DFPT Γ-point phonons, permittivity and Born charges with their ground state (21 atoms, 36 k-points, further k-points of its own for the field's response): 48 s on 16 vCPUs (AMD EPYC).", "pydefect, finite-size charge corrections, 24 runs: 2 to 3 s each on 4 vCPUs, summing to 59 s.", "Our DFT code, r²SCAN single point, 6 runs (63 atoms, 1 k-point): from 11 s to 24 s (spin-polarised) on 4 vCPUs (Intel Xeon), summing to 96 s.", "Its runs, timed or not, include those on the perfect crystal, and any on an element, but not those behind its hull of competing phases."]}}